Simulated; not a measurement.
{"formula": "V7Ru", "space_group": "Im-3m", "property": "magnetic moments under pressure", "method": {"name": "r²SCAN, from cells of slightly less and more volume with the shape and atoms relaxed, at 0 K", "program": "dft", "known_error": "In our tests of r²SCAN on three strongly magnetic metals, the net moment's fall with pressure was within 12% of the measured one in two of them, but three times too small in YFe₂, and in 29 crystals whose d ln m/d ln V was 1 or more, another meta-GGA found no magnetic order in half, and typically differed by a factor of two in the rest."}, "caution": "The crystal's structure or ground state is in some doubt; see the notes after the results.", "values": {"log_moment_slope_with_log_volume": 10.3, "hydrostatic_bulk_modulus_GPa": 211}, "structure": {"cell": {"a": 5.952}, "sites": [["V", "6b", 0, 0.5, 0.5], ["V", "8c", 0.25, 0.25, 0.25], ["Ru", "2a", 0, 0, 0]], "relaxed_in": "r²SCAN", "starting_structure": "a calculated one, made by putting other elements into a structure from the Materials Project or the Crystallography Open Database and relaxing it with the learned potential PET-OMat"}, "ground_state": {"method": "r²SCAN", "program": "dft", "energy_above_hull_meV_per_atom": 15, "magnetic_order": "ferromagnetic", "kind_of_order_is_decided_in_this_method": false}, "notes_on_the_results": {"notes": ["With 2% less and more volume (steps of 0.02 in ln V), and the shape and atoms relaxed, in the same magnetic order, the pressure changes by +4.39 and −4.03 GPa, which is a bulk modulus of 211 GPa.", "The integral of the spin density's size, which is 0.17 μB per atom, changes by −20.21% when squeezed and by +20.98% when stretched, so d ln m/d ln V is 10.30. The net moment changes by −0.248 and +0.252 μB per formula unit.", "The remaining notes are on the crystal's structure and ground state.", "The crystal lies 15 meV per atom above another structure of this formula, one from Alexandria in space group I4/mmm.", "The magnetic order is undecided, since the lowest states are too close to rank with confidence. DFT often gives a metal weak moments that the real one lacks, so this one's may not be real."]}, "run_times": {"this_property": ["r²SCAN relaxation in a fixed cell, 3 runs (8 atoms, 10×10×10 k-mesh, spin-polarised, 1 step): 5 to 9 s each on 16 vCPUs (AMD EPYC), summing to 20 s."]}}